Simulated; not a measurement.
{"formula": "Pt2Sc2O7", "space_group": "Fd-3m", "property": "elastic stiffness", "method": {"name": "r²SCAN, from the stresses under strains of about 1% with the atoms relaxed, at 0 K", "program": "dft", "known_error": "In our tests of r²SCAN on semiconductors and insulators without moments, the bulk modulus was typically 6% from the measured one (167 crystals), and the shear modulus 4%, mostly too high (57)."}, "notes": ["The constants are the independent ones, in Voigt's notation.", "The first three moduli are a polycrystal's, as Hill's means of Reuss's and Voigt's bounds, and they give the sound speeds and the Debye temperature. The hydrostatic bulk modulus is a single crystal's, in the limit of zero pressure. The minimum conductivity is Cahill's estimate of what vibrations alone would carry in the same solid fully disordered, at high temperature, and isn't the crystal's.", "An elastically stable crystal can still have unstable vibrations.", "The values leave out spin–orbit coupling.", "The remaining notes are on the crystal's structure and ground state.", "In our tests on compounds of Rh, Ir, Pd, Pt or Au with oxygen or a halogen, the gap in r²SCAN was typically 30 to 50% narrower than HSE06's, which may itself be too wide."], "values": {"bulk_modulus_GPa": 226, "shear_modulus_GPa": 116, "young_modulus_GPa": 297, "poisson_ratio": 0.28, "elastically_stable": true, "elastic_constants_GPa": {"C11": 394, "C12": 142, "C44": 110}, "density_g_per_cm3": 8.2, "hydrostatic_bulk_modulus_GPa": 226, "bulk_modulus_bounds_GPa": [226, 226], "shear_modulus_bounds_GPa": [116, 116], "universal_anisotropy_index": 0.02, "bulk_over_shear_modulus": 1.95, "young_moduli_along_x_y_z_GPa": [319, 319, 319], "linear_compressibilities_along_x_y_z_per_TPa": [1.47, 1.47, 1.47], "longitudinal_sound_speed_km_per_s": 6.81, "transverse_sound_speed_km_per_s": 3.76, "mean_sound_speed_km_per_s": 4.19, "debye_temperature_K": 563, "minimum_lattice_thermal_conductivity_W_per_m_K": 1.6}, "structure": {"origin_choice": 2, "cell": {"a": 9.86}, "sites": [["Pt", "16c", 0, 0, 0], ["Sc", "16d", 0.5, 0.5, 0.5], ["O", "8b", 0.375, 0.375, 0.375], ["O", "48f", 0.3486, 0.125, 0.125]], "relaxed_in": "r²SCAN", "starting_structure": "a calculated one from the Materials Project"}, "ground_state": {"method": "r²SCAN", "program": "dft", "energy_above_hull_meV_per_atom": 0, "magnetic_order": "none"}, "run_times": {"this_property": ["r²SCAN relaxation in a fixed cell for the elastic constants, 3 runs (22 atoms, 5×5×5 k-mesh): from 7 s (1 step) to 16 s (4 steps) on 16 vCPUs (AMD EPYC), summing to 36 s."]}}